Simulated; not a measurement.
{"material": "amorphous Ca₀.₈B₀.₂O₁.₁ on GaN", "family": "amorphous insulators on GaN and silicon carbide", "design": {"channel": "GaN", "host": "Ca", "guest": "B", "share": 0.2, "nitrogen": 0}, "what": "one periodic stack of amorphous Ca₀.₈B₀.₂O₁.₁ and GaN(0001), with two interfaces", "formula": "Ca48Ga120B12H18N120O75", "method": "Quenched from the melt with the learned potential PET-MAD, and partly relaxed in r²SCAN with the channel's inner planes held. The barriers use this stack's line-up, HSE06 edges for the channel, and dielectric-dependent PBE0 edges for the vibrating glass. The channel is two mirrored halves, whose backs are capped with hydrogen and face each other across a gap.", "check_against_measurements": {"summary": "Barriers for holes were compared with 18 photoemission values from three groups, mostly of simple oxides on GaN. A change of insulator within one group's values was 0.63 eV off, against 1.03 eV for predicting no change, but among the metal oxides alone it was hardly better than predicting no change. Barriers for electrons failed the same check (1.6 eV off, no better than no change), and oxynitrides, the interface's own dipole and the other properties are unchecked.", "properties": {"barrier for holes": {"bar": "missed, with an error in a change of 0.63 eV, where 0.5 was allowed and predicting no change gives 1.03", "least_change_taken_as_resolved": "0.65 eV"}}, "failed": {"barrier for electrons": "an error in a change of 1.63 eV, against a bar of 0.50 and 1.60 for predicting no change"}}, "known_limit": "Against 12 measured cases on GaN and SiC, ten of this method's conduction edges were within about 0.8 eV, as often high as low. MgO's was about 3 eV too low, and that of an oxide of Al and Ti 1.5 eV too high. So a change in the barrier for electrons between insulators was no better than predicting none.", "caveats": ["By our own rule, a cell is partly crystallised if its cations' strongest Bragg peak is over half a perfect crystal's. Glassy ones have 0.15 to 0.4 of it, and some lie between.", "The hybrid's gaps of these glasses can miss those of real films by about 2 eV either way. Silica's is 9.9 eV against a measured 8.9 (Afanas'ev and Stesmans, 2000), and MgO's barriers on GaN are 2.3 eV for holes and 0.1 for electrons, against a measured 1.2 and 2.8 (Supardan and colleagues, 2019)."], "quench_ps": 13.8, "partly_crystallised": false, "strongest_bragg_peak_of_the_cations": 0.34, "barriers_ev": {"electrons": 1.314, "holes": 1.001}, "r2scan_gap_at_one_k_point_ev": 2.227, "largest_force_left_ev_angstrom": 0.705, "structure_from_learned_potential": {"lattice_angstrom": [[9.567, 5.524, 0.0], [-9.567, 5.524, 0.0], [0.0, 0.0, 52.355]], "sites_fractional": [["Ga", 0.0018, 0.4978, 0.5331], ["Ga", 0.1643, 0.8282, 0.5358], ["Ga", 0.0069, 0.0045, 0.5381], ["Ga", 0.1735, 0.3361, 0.5375], ["Ga", 0.3363, 0.6661, 0.5366], ["Ga", 0.3367, 0.16, 0.5374], ["Ga", 0.5087, 0.4989, 0.5371], ["Ga", 0.6714, 0.8321, 0.5384], ["Ga", 0.5029, 0.995, 0.5363], ["Ga", 0.6695, 0.3328, 0.5341], ["Ga", 0.841, 0.6699, 0.5353], ["Ga", 0.8367, 0.1664, 0.5347], ["N", 0.1685, 0.6642, 0.5233], ["N", 0.3334, 0.9927, 0.5241], ["N", 0.1733, 0.169, 0.5246], ["N", 0.3408, 0.5006, 0.5244], ["N", 0.5052, 0.8295, 0.5239], ["N", 0.5024, 0.3304, 0.5239], ["N", 0.673, 0.6677, 0.5245], ["N", 0.8358, 0.9994, 0.5248], ["N", 0.6691, 0.1653, 0.5232], ["N", 0.8355, 0.5012, 0.5228], ["N", 0.004, 0.8376, 0.5236], ["N", 0.005, 0.3311, 0.5232], ["Ga", 0.1678, 0.6671, 0.4861], ["Ga", 0.3334, 0.9993, 0.4867], ["Ga", 0.1675, 0.167, 0.4872], ["Ga", 0.3343, 0.5, 0.487], ["Ga", 0.501, 0.8326, 0.4868], ["Ga", 0.4995, 0.3329, 0.4865], ["Ga", 0.667, 0.667, 0.4869], ["Ga", 0.8334, 0.999, 0.487], ["Ga", 0.6666, 0.1659, 0.4861], ["Ga", 0.8332, 0.5005, 0.4857], ["Ga", 0.0008, 0.8346, 0.4865], ["Ga", 0.0012, 0.3324, 0.486], ["N", 0.0, 0.5, 0.4741], ["N", 0.1667, 0.8333, 0.4741], ["N", 0.0, 0.0, 0.4741], ["N", 0.1667, 0.3333, 0.4741], ["N", 0.3333, 0.6667, 0.4741], ["N", 0.3333, 0.1667, 0.4741], ["N", 0.5, 0.5, 0.4741], ["N", 0.6667, 0.8333, 0.4741], ["N", 0.5, 0.0, 0.4741], ["N", 0.6667, 0.3333, 0.4741], ["N", 0.8333, 0.6667, 0.4741], ["N", 0.8333, 0.1667, 0.4741], ["Ga", 0.0, 0.5, 0.4367], ["Ga", 0.1667, 0.8333, 0.4367], ["Ga", 0.0, 0.0, 0.4367], ["Ga", 0.1667, 0.3333, 0.4367], ["Ga", 0.3333, 0.6667, 0.4367], ["Ga", 0.3333, 0.1667, 0.4367], ["Ga", 0.5, 0.5, 0.4367], ["Ga", 0.6667, 0.8333, 0.4367], ["Ga", 0.5, 0.0, 0.4367], ["Ga", 0.6667, 0.3333, 0.4367], ["Ga", 0.8333, 0.6667, 0.4367], ["Ga", 0.8333, 0.1667, 0.4367], ["N", 0.1667, 0.6667, 0.4245], ["N", 0.3333, 1.0, 0.4245], ["N", 0.1667, 0.1667, 0.4245], ["N", 0.3333, 0.5, 0.4245], ["N", 0.5, 0.8333, 0.4245], ["N", 0.5, 0.3333, 0.4245], ["N", 0.6667, 0.6667, 0.4245], ["N", 0.8333, 1.0, 0.4245], ["N", 0.6667, 0.1667, 0.4245], ["N", 0.8333, 0.5, 0.4245], ["N", 0.0, 0.8333, 0.4245], ["N", 1.0, 0.3333, 0.4245], ["Ga", 0.1667, 0.6667, 0.3871], ["Ga", 0.3333, 1.0, 0.3871], ["Ga", 0.1667, 0.1667, 0.3871], ["Ga", 0.3333, 0.5, 0.3871], ["Ga", 0.5, 0.8333, 0.3871], ["Ga", 0.5, 0.3333, 0.3871], ["Ga", 0.6667, 0.6667, 0.3871], ["Ga", 0.8333, 1.0, 0.3871], ["Ga", 0.6667, 0.1667, 0.3871], ["Ga", 0.8333, 0.5, 0.3871], ["Ga", 0.0, 0.8333, 0.3871], ["Ga", 1.0, 0.3333, 0.3871], ["N", 0.0, 0.5, 0.3749], ["N", 0.1667, 0.8333, 0.3749], ["N", 0.0, 0.0, 0.3749], ["N", 0.1667, 0.3333, 0.3749], ["N", 0.3333, 0.6667, 0.3749], ["N", 0.3333, 0.1667, 0.3749], ["N", 0.5, 0.5, 0.3749], ["N", 0.6667, 0.8333, 0.3749], ["N", 0.5, 0.0, 0.3749], ["N", 0.6667, 0.3333, 0.3749], ["N", 0.8333, 0.6667, 0.3749], ["N", 0.8333, 0.1667, 0.3749], ["Ga", 0.0, 0.5, 0.3375], ["Ga", 0.1667, 0.8333, 0.3375], ["Ga", 0.0, 0.0, 0.3375], ["Ga", 0.1667, 0.3333, 0.3375], ["Ga", 0.3333, 0.6667, 0.3375], ["Ga", 0.3333, 0.1667, 0.3375], ["Ga", 0.5, 0.5, 0.3375], ["Ga", 0.6667, 0.8333, 0.3375], ["Ga", 0.5, 0.0, 0.3375], ["Ga", 0.6667, 0.3333, 0.3375], ["Ga", 0.8333, 0.6667, 0.3375], ["Ga", 0.8333, 0.1667, 0.3375], ["N", 0.1667, 0.6667, 0.3253], ["N", 0.3333, 1.0, 0.3253], ["N", 0.1667, 0.1667, 0.3253], ["N", 0.3333, 0.5, 0.3253], ["N", 0.5, 0.8333, 0.3253], ["N", 0.5, 0.3333, 0.3253], ["N", 0.6667, 0.6667, 0.3253], ["N", 0.8333, 1.0, 0.3253], ["N", 0.6667, 0.1667, 0.3253], ["N", 0.8333, 0.5, 0.3253], ["N", 0.0, 0.8333, 0.3253], ["N", 1.0, 0.3333, 0.3253], ["H", 0.3333, 1.0, 0.3058], ["H", 0.1667, 0.1667, 0.3058], ["H", 0.3333, 0.5, 0.3058], ["H", 0.5, 0.8333, 0.3058], ["H", 0.6667, 0.6667, 0.3058], ["H", 0.6667, 0.1667, 0.3058], ["H", 0.8333, 0.5, 0.3058], ["H", 0.0, 0.8333, 0.3058], ["H", 1.0, 0.3333, 0.3058], ["Ga", 0.0035, 0.5043, 0.998], ["Ga", 0.1761, 0.8389, 0.0025], ["Ga", 0.9927, 0.9863, 0.9985], ["Ga", 0.169, 0.3382, 0.9981], ["Ga", 0.3385, 0.6799, 0.9988], ["Ga", 0.3302, 0.1668, 0.9967], ["Ga", 0.5058, 0.5013, 0.9999], ["Ga", 0.6642, 0.8369, 0.9979], ["Ga", 0.4994, 0.0013, 0.001], ["Ga", 0.661, 0.3307, 0.0021], ["Ga", 0.8334, 0.6673, 0.0081], ["Ga", 0.84, 0.1663, 0.9976], ["N", 0.1672, 0.6661, 0.0127], ["N", 0.3369, 0.009, 0.0135], ["N", 0.1605, 0.1634, 0.0101], ["N", 0.3396, 0.5079, 0.0101], ["N", 0.502, 0.8372, 0.0131], ["N", 0.4958, 0.3322, 0.0127], ["N", 0.6677, 0.6703, 0.0127], ["N", 0.8328, 0.998, 0.0116], ["N", 0.6714, 0.1682, 0.0112], ["N", 0.8331, 0.4983, 0.0122], ["N", 0.0038, 0.8305, 0.0136], ["N", 0.0022, 0.3379, 0.0113], ["Ga", 0.1668, 0.6658, 0.0495], ["Ga", 0.3348, 0.0028, 0.0499], ["Ga", 0.1663, 0.1664, 0.0481], ["Ga", 0.3336, 0.5012, 0.0485], ["Ga", 0.5001, 0.8334, 0.0496], ["Ga", 0.498, 0.3322, 0.0496], ["Ga", 0.6642, 0.6675, 0.0503], ["Ga", 0.8332, 0.9999, 0.0487], ["Ga", 0.6678, 0.1658, 0.0491], ["Ga", 0.8342, 0.4978, 0.0504], ["Ga", 0.0028, 0.8358, 0.0509], ["Ga", 0.0004, 0.3335, 0.0486], ["N", 0.0, 0.5, 0.0618], ["N", 0.1667, 0.8333, 0.0618], ["N", 0.0, 0.0, 0.0618], ["N", 0.1667, 0.3333, 0.0618], ["N", 0.3333, 0.6667, 0.0618], ["N", 0.3333, 0.1667, 0.0618], ["N", 0.5, 0.5, 0.0618], ["N", 0.6667, 0.8333, 0.0618], ["N", 0.5, 0.0, 0.0618], ["N", 0.6667, 0.3333, 0.0618], ["N", 0.8333, 0.6667, 0.0618], ["N", 0.8333, 0.1667, 0.0618], ["Ga", 0.0, 0.5, 0.0992], ["Ga", 0.1667, 0.8333, 0.0992], ["Ga", 0.0, 0.0, 0.0992], ["Ga", 0.1667, 0.3333, 0.0992], ["Ga", 0.3333, 0.6667, 0.0992], ["Ga", 0.3333, 0.1667, 0.0992], ["Ga", 0.5, 0.5, 0.0992], ["Ga", 0.6667, 0.8333, 0.0992], ["Ga", 0.5, 0.0, 0.0992], ["Ga", 0.6667, 0.3333, 0.0992], ["Ga", 0.8333, 0.6667, 0.0992], ["Ga", 0.8333, 0.1667, 0.0992], ["N", 0.1667, 0.6667, 0.1114], ["N", 0.3333, 1.0, 0.1114], ["N", 0.1667, 0.1667, 0.1114], ["N", 0.3333, 0.5, 0.1114], ["N", 0.5, 0.8333, 0.1114], ["N", 0.5, 0.3333, 0.1114], ["N", 0.6667, 0.6667, 0.1114], ["N", 0.8333, 1.0, 0.1114], ["N", 0.6667, 0.1667, 0.1114], ["N", 0.8333, 0.5, 0.1114], ["N", 0.0, 0.8333, 0.1114], ["N", 1.0, 0.3333, 0.1114], ["Ga", 0.1667, 0.6667, 0.1488], ["Ga", 0.3333, 1.0, 0.1488], ["Ga", 0.1667, 0.1667, 0.1488], ["Ga", 0.3333, 0.5, 0.1488], ["Ga", 0.5, 0.8333, 0.1488], ["Ga", 0.5, 0.3333, 0.1488], ["Ga", 0.6667, 0.6667, 0.1488], ["Ga", 0.8333, 1.0, 0.1488], ["Ga", 0.6667, 0.1667, 0.1488], ["Ga", 0.8333, 0.5, 0.1488], ["Ga", 0.0, 0.8333, 0.1488], ["Ga", 1.0, 0.3333, 0.1488], ["N", 0.0, 0.5, 0.161], ["N", 0.1667, 0.8333, 0.161], ["N", 0.0, 0.0, 0.161], ["N", 0.1667, 0.3333, 0.161], ["N", 0.3333, 0.6667, 0.161], ["N", 0.3333, 0.1667, 0.161], ["N", 0.5, 0.5, 0.161], ["N", 0.6667, 0.8333, 0.161], ["N", 0.5, 0.0, 0.161], ["N", 0.6667, 0.3333, 0.161], ["N", 0.8333, 0.6667, 0.161], ["N", 0.8333, 0.1667, 0.161], ["Ga", 0.0, 0.5, 0.1984], ["Ga", 0.1667, 0.8333, 0.1984], ["Ga", 0.0, 0.0, 0.1984], ["Ga", 0.1667, 0.3333, 0.1984], ["Ga", 0.3333, 0.6667, 0.1984], ["Ga", 0.3333, 0.1667, 0.1984], ["Ga", 0.5, 0.5, 0.1984], ["Ga", 0.6667, 0.8333, 0.1984], ["Ga", 0.5, 0.0, 0.1984], ["Ga", 0.6667, 0.3333, 0.1984], ["Ga", 0.8333, 0.6667, 0.1984], ["Ga", 0.8333, 0.1667, 0.1984], ["N", 0.1667, 0.6667, 0.2107], ["N", 0.3333, 1.0, 0.2107], ["N", 0.1667, 0.1667, 0.2107], ["N", 0.3333, 0.5, 0.2107], ["N", 0.5, 0.8333, 0.2107], ["N", 0.5, 0.3333, 0.2107], ["N", 0.6667, 0.6667, 0.2107], ["N", 0.8333, 1.0, 0.2107], ["N", 0.6667, 0.1667, 0.2107], ["N", 0.8333, 0.5, 0.2107], ["N", 0.0, 0.8333, 0.2107], ["N", 1.0, 0.3333, 0.2107], ["H", 0.3333, 1.0, 0.2301], ["H", 0.1667, 0.1667, 0.2301], ["H", 0.3333, 0.5, 0.2301], ["H", 0.5, 0.8333, 0.2301], ["H", 0.6667, 0.6667, 0.2301], ["H", 0.6667, 0.1667, 0.2301], ["H", 0.8333, 0.5, 0.2301], ["H", 0.0, 0.8333, 0.2301], ["H", 1.0, 0.3333, 0.2301], ["Ca", 0.502, 0.8037, 0.9316], ["Ca", 0.6553, 0.6014, 0.7583], ["O", 0.7668, 0.5597, 0.9417], ["Ca", 0.5602, 0.7562, 0.7036], ["Ca", 0.6913, 0.005, 0.5962], ["Ca", 0.1946, 0.985, 0.9093], ["Ca", 0.8615, 0.1379, 0.8448], ["Ca", 0.7912, 0.9246, 0.7938], ["O", 0.9941, 0.3735, 0.6369], ["B", 0.6616, 0.4724, 0.9576], ["B", 0.6378, 0.9426, 0.7567], ["O", 0.6707, 0.7966, 0.9035], ["Ca", 0.9373, 0.8169, 0.7332], ["B", 0.838, 0.3337, 0.5712], ["Ca", 0.0061, 0.7292, 0.9472], ["O", 0.7824, 0.5731, 0.7307], ["O", 0.7492, 0.5529, 0.8202], ["O", 0.0065, 0.0151, 0.5724], ["O", 0.527, 0.0028, 0.6214], ["O", 0.3293, 0.7296, 0.9645], ["O", 0.0708, 0.7062, 0.7515], ["Ca", 0.3431, 0.3186, 0.5904], ["Ca", 0.5928, 0.6483, 0.8277], ["Ca", 0.0314, 0.1774, 0.5987], ["B", 0.0747, 0.1407, 0.8215], ["O", 0.1804, 0.354, 0.5727], ["O", 0.5746, 0.3957, 0.686], ["O", 0.6304, 0.0334, 0.8511], ["Ca", 0.8231, 0.3231, 0.944], ["O", 0.0133, 0.138, 0.6953], ["Ca", 0.4058, 0.3611, 0.8108], ["O", 0.6211, 0.326, 0.6259], ["Ca", 0.4908, 0.6513, 0.5909], ["O", 0.4759, 0.5659, 0.7304], ["Ca", 0.3463, 0.7996, 0.809], ["O", 0.1292, 0.7816, 0.5711], ["O", 0.9979, 0.5235, 0.9627], ["O", 0.3297, 0.0838, 0.8729], ["Ca", 0.0049, 0.2116, 0.7614], ["O", 0.181, 0.3577, 0.9632], ["Ca", 0.4398, 0.3148, 0.649], ["O", 0.8661, 0.0162, 0.6233], ["O", 0.7857, 0.8055, 0.7024], ["O", 0.228, 0.2427, 0.6266], ["O", 0.1743, 0.1783, 0.9129], ["Ca", 0.9104, 0.4862, 0.7209], ["B", 0.6062, 0.2874, 0.6854], ["O", 0.7295, 0.6174, 0.8629], ["O", 0.7142, 0.0459, 0.6732], ["Ca", 0.0561, 0.6004, 0.6457], ["O", 0.1979, 0.1649, 0.8113], ["B", 0.3291, 0.8679, 0.957], ["O", 0.4906, 0.5549, 0.7897], ["Ca", 0.4931, 0.9565, 0.6623], ["O", 0.5103, 0.5405, 0.6276], ["B", 0.6243, 0.6497, 0.6404], ["O", 0.4901, 0.3969, 0.9025], ["O", 0.5676, 0.8714, 0.7791], ["Ca", 0.3607, 0.375, 0.9368], ["O", 0.7391, 0.3149, 0.6918], ["O", 0.6722, 0.2521, 0.9112], ["Ca", 0.9788, 0.6995, 0.7936], ["O", 0.0084, 0.6392, 0.6867], ["O", 0.3368, 0.1869, 0.9622], ["Ca", 0.7716, 0.7794, 0.9391], ["Ca", 0.1579, 0.4161, 0.7124], ["O", 0.2095, 0.6174, 0.7345], ["O", 0.3582, 0.1545, 0.5716], ["O", 0.971, 0.8141, 0.9097], ["Ca", 0.191, 0.5383, 0.9427], ["O", 0.7096, 0.3932, 0.8562], ["O", 0.8616, 0.1715, 0.963], ["O", 0.6813, 0.8252, 0.5742], ["B", 0.1599, 0.6554, 0.7557], ["Ca", 0.4962, 0.5931, 0.8853], ["O", 0.5622, 0.5042, 0.9655], ["Ca", 0.5299, 0.1648, 0.5944], ["O", 0.0442, 0.0952, 0.8471], ["Ca", 0.3324, 0.842, 0.596], ["O", 0.3614, 0.7552, 0.6836], ["Ca", 0.565, 0.1726, 0.8728], ["O", 0.9894, 0.6586, 0.6074], ["B", 0.7316, 0.5175, 0.8456], ["B", 0.0013, 0.7011, 0.5827], ["Ca", 0.4038, 0.6512, 0.7609], ["Ca", 0.399, 0.3636, 0.7117], ["Ca", 0.2091, 0.7805, 0.7063], ["O", 0.5331, 0.4979, 0.5722], ["Ca", 0.0941, 0.2537, 0.6563], ["Ca", 0.3595, 0.5979, 0.6553], ["O", 0.5738, 0.9131, 0.7337], ["O", 0.5978, 0.718, 0.6596], ["Ca", 0.1368, 0.5064, 0.5955], ["O", 0.9603, 0.4578, 0.5685], ["O", 0.5166, 0.9889, 0.5704], ["O", 0.5046, 0.1624, 0.6757], ["O", 0.2037, 0.8588, 0.968], ["Ca", 0.784, 0.1254, 0.7123], ["O", 0.636, 0.8121, 0.9643], ["O", 0.4886, 0.7857, 0.8401], ["Ca", 0.7541, 0.2391, 0.6488], ["O", 0.2663, 0.6651, 0.6249], ["Ca", 0.8712, 0.8494, 0.5988], ["O", 0.172, 0.2344, 0.7309], ["O", 0.1188, 0.0094, 0.7144], ["O", 0.4183, 0.4526, 0.8475], ["O", 0.3293, 0.8886, 0.9297], ["Ca", 0.0423, 0.1376, 0.947], ["Ca", 0.1938, 0.9978, 0.8392], ["O", 0.2859, 0.4025, 0.6795], ["O", 0.1679, 0.8256, 0.8178], ["Ca", 0.7162, 0.5116, 0.6016], ["Ca", 0.8434, 0.8375, 0.878], ["O", 0.9547, 0.32, 0.7333], ["O", 0.9643, 0.9222, 0.965], ["O", 0.3237, 0.6663, 0.5714], ["O", 0.8398, 0.2087, 0.5723], ["O", 0.7135, 0.335, 0.5704], ["O", 0.4671, 0.9837, 0.9665], ["O", 0.657, 0.3484, 0.9659], ["O", 0.9738, 0.1533, 0.8076], ["O", 0.7375, 0.9008, 0.8393], ["Ca", 0.7742, 0.6111, 0.6882], ["B", 0.0999, 0.1211, 0.7129], ["Ca", 0.3021, 0.2733, 0.8771], ["Ca", 0.7086, 0.4701, 0.8982], ["O", 0.8756, 0.676, 0.571], ["Ca", 0.8205, 0.928, 0.6648], ["Ca", 0.4864, 0.1498, 0.9398], ["O", 0.2072, 0.6445, 0.7795], ["O", 0.7818, 0.0373, 0.7584], ["B", 0.6118, 0.9045, 0.8441], ["O", 0.7585, 0.6883, 0.6334], ["O", 0.3626, 0.5753, 0.9181], ["O", 0.8559, 0.792, 0.7753]]}, "structure_after_r2scan": {"lattice_angstrom": [[9.567, 5.524, 0.0], [-9.567, 5.524, 0.0], [0.0, 0.0, 52.355]], "sites_fractional": [["Ga", 0.0005, 0.4992, 0.5338], ["Ga", 0.1599, 0.8281, 0.536], ["Ga", 0.0037, 0.0053, 0.5377], ["Ga", 0.1723, 0.3381, 0.5377], ["Ga", 0.3356, 0.6687, 0.5371], ["Ga", 0.3323, 0.1616, 0.5373], ["Ga", 0.5064, 0.4986, 0.5367], ["Ga", 0.6705, 0.836, 0.5375], ["Ga", 0.5005, 0.9972, 0.5359], ["Ga", 0.6685, 0.3341, 0.5341], ["Ga", 0.8376, 0.6713, 0.5347], ["Ga", 0.8353, 0.1679, 0.5344], ["N", 0.1669, 0.6652, 0.5238], ["N", 0.3296, 0.9935, 0.5243], ["N", 0.1703, 0.1706, 0.5244], ["N", 0.3396, 0.5029, 0.5246], ["N", 0.503, 0.8321, 0.5238], ["N", 0.5011, 0.3303, 0.5238], ["N", 0.6699, 0.6689, 0.5241], ["N", 0.8348, 0.0021, 0.5241], ["N", 0.6681, 0.1672, 0.5232], ["N", 0.8345, 0.5022, 0.523], ["N", 0.0019, 0.8385, 0.5234], ["N", 0.0036, 0.3335, 0.5234], ["Ga", 0.1677, 0.6672, 0.4863], ["Ga", 0.3327, 0.9993, 0.4869], ["Ga", 0.1671, 0.1674, 0.4872], ["Ga", 0.3341, 0.5004, 0.4871], ["Ga", 0.5006, 0.8328, 0.4868], ["Ga", 0.4993, 0.3328, 0.4865], ["Ga", 0.6666, 0.6672, 0.4867], ["Ga", 0.8335, 0.9996, 0.4867], ["Ga", 0.6665, 0.1662, 0.486], ["Ga", 0.8333, 0.5006, 0.4858], ["Ga", 0.0008, 0.835, 0.4864], ["Ga", 0.0013, 0.3329, 0.4861], ["N", 0.0, 0.5, 0.4741], ["N", 0.1667, 0.8333, 0.4741], ["N", 0.0, 0.0, 0.4741], ["N", 0.1667, 0.3333, 0.4741], ["N", 0.3333, 0.6667, 0.4741], ["N", 0.3333, 0.1667, 0.4741], ["N", 0.5, 0.5, 0.4741], ["N", 0.6667, 0.8333, 0.4741], ["N", 0.5, 0.0, 0.4741], ["N", 0.6667, 0.3333, 0.4741], ["N", 0.8333, 0.6667, 0.4741], ["N", 0.8333, 0.1667, 0.4741], ["Ga", 0.0, 0.5, 0.4367], ["Ga", 0.1667, 0.8333, 0.4367], ["Ga", 0.0, 0.0, 0.4367], ["Ga", 0.1667, 0.3333, 0.4367], ["Ga", 0.3333, 0.6667, 0.4367], ["Ga", 0.3333, 0.1667, 0.4367], ["Ga", 0.5, 0.5, 0.4367], ["Ga", 0.6667, 0.8333, 0.4367], ["Ga", 0.5, 0.0, 0.4367], ["Ga", 0.6667, 0.3333, 0.4367], ["Ga", 0.8333, 0.6667, 0.4367], ["Ga", 0.8333, 0.1667, 0.4367], ["N", 0.1667, 0.6667, 0.4245], ["N", 0.3333, 1.0, 0.4245], ["N", 0.1667, 0.1667, 0.4245], ["N", 0.3333, 0.5, 0.4245], ["N", 0.5, 0.8333, 0.4245], ["N", 0.5, 0.3333, 0.4245], ["N", 0.6667, 0.6667, 0.4245], ["N", 0.8333, 1.0, 0.4245], ["N", 0.6667, 0.1667, 0.4245], ["N", 0.8333, 0.5, 0.4245], ["N", 0.0, 0.8333, 0.4245], ["N", 1.0, 0.3333, 0.4245], ["Ga", 0.1667, 0.6667, 0.3871], ["Ga", 0.3333, 1.0, 0.3871], ["Ga", 0.1667, 0.1667, 0.3871], ["Ga", 0.3333, 0.5, 0.3871], ["Ga", 0.5, 0.8333, 0.3871], ["Ga", 0.5, 0.3333, 0.3871], ["Ga", 0.6667, 0.6667, 0.3871], ["Ga", 0.8333, 1.0, 0.3871], ["Ga", 0.6667, 0.1667, 0.3871], ["Ga", 0.8333, 0.5, 0.3871], ["Ga", 0.0, 0.8333, 0.3871], ["Ga", 1.0, 0.3333, 0.3871], ["N", 0.0, 0.5, 0.3749], ["N", 0.1667, 0.8333, 0.3749], ["N", 0.0, 0.0, 0.3749], ["N", 0.1667, 0.3333, 0.3749], ["N", 0.3333, 0.6667, 0.3749], ["N", 0.3333, 0.1667, 0.3749], ["N", 0.5, 0.5, 0.3749], ["N", 0.6667, 0.8333, 0.3749], ["N", 0.5, 0.0, 0.3749], ["N", 0.6667, 0.3333, 0.3749], ["N", 0.8333, 0.6667, 0.3749], ["N", 0.8333, 0.1667, 0.3749], ["Ga", 0.0, 0.5, 0.3375], ["Ga", 0.1667, 0.8333, 0.3375], ["Ga", 0.0, 0.0, 0.3375], ["Ga", 0.1667, 0.3333, 0.3375], ["Ga", 0.3333, 0.6667, 0.3375], ["Ga", 0.3333, 0.1667, 0.3375], ["Ga", 0.5, 0.5, 0.3375], ["Ga", 0.6667, 0.8333, 0.3375], ["Ga", 0.5, 0.0, 0.3375], ["Ga", 0.6667, 0.3333, 0.3375], ["Ga", 0.8333, 0.6667, 0.3375], ["Ga", 0.8333, 0.1667, 0.3375], ["N", 0.1667, 0.6667, 0.3253], ["N", 0.3333, 1.0, 0.3253], ["N", 0.1667, 0.1667, 0.3253], ["N", 0.3333, 0.5, 0.3253], ["N", 0.5, 0.8333, 0.3253], ["N", 0.5, 0.3333, 0.3253], ["N", 0.6667, 0.6667, 0.3253], ["N", 0.8333, 1.0, 0.3253], ["N", 0.6667, 0.1667, 0.3253], ["N", 0.8333, 0.5, 0.3253], ["N", 0.0, 0.8333, 0.3253], ["N", 1.0, 0.3333, 0.3253], ["H", 0.3333, 1.0, 0.3058], ["H", 0.1667, 0.1667, 0.3058], ["H", 0.3333, 0.5, 0.3058], ["H", 0.5, 0.8333, 0.3058], ["H", 0.6667, 0.6667, 0.3058], ["H", 0.6667, 0.1667, 0.3058], ["H", 0.8333, 0.5, 0.3058], ["H", 0.0, 0.8333, 0.3058], ["H", 1.0, 0.3333, 0.3058], ["Ga", 0.0016, 0.5035, 0.9979], ["Ga", 0.175, 0.8386, 0.0023], ["Ga", 0.9897, 0.9835, 0.9986], ["Ga", 0.1686, 0.3395, 0.998], ["Ga", 0.3376, 0.6798, 0.9987], ["Ga", 0.3279, 0.1674, 0.9971], ["Ga", 0.5051, 0.5012, 0.9998], ["Ga", 0.6628, 0.8362, 0.9974], ["Ga", 0.4983, 0.0012, 0.0005], ["Ga", 0.6599, 0.3304, 0.0018], ["Ga", 0.8328, 0.6677, 0.0079], ["Ga", 0.8413, 0.1658, 0.9972], ["N", 0.1662, 0.6658, 0.0125], ["N", 0.3363, 0.009, 0.0133], ["N", 0.1578, 0.163, 0.0101], ["N", 0.3395, 0.5085, 0.0102], ["N", 0.5013, 0.8376, 0.0128], ["N", 0.4951, 0.3321, 0.0127], ["N", 0.6668, 0.6703, 0.0126], ["N", 0.8313, 0.9968, 0.0115], ["N", 0.671, 0.1678, 0.0107], ["N", 0.8316, 0.4981, 0.0121], ["N", 0.0037, 0.8304, 0.0138], ["N", 0.0018, 0.3381, 0.0113], ["Ga", 0.1667, 0.6657, 0.0494], ["Ga", 0.3348, 0.0027, 0.0498], ["Ga", 0.1656, 0.1663, 0.0481], ["Ga", 0.3336, 0.5013, 0.0485], ["Ga", 0.5001, 0.8336, 0.0494], ["Ga", 0.4979, 0.3322, 0.0496], ["Ga", 0.6641, 0.6677, 0.0502], ["Ga", 0.8328, 0.9998, 0.0487], ["Ga", 0.6678, 0.1656, 0.0488], ["Ga", 0.834, 0.4979, 0.0502], ["Ga", 0.0027, 0.8357, 0.0509], ["Ga", 0.0002, 0.3335, 0.0486], ["N", 0.0, 0.5, 0.0618], ["N", 0.1667, 0.8333, 0.0618], ["N", 0.0, 0.0, 0.0618], ["N", 0.1667, 0.3333, 0.0618], ["N", 0.3333, 0.6667, 0.0618], ["N", 0.3333, 0.1667, 0.0618], ["N", 0.5, 0.5, 0.0618], ["N", 0.6667, 0.8333, 0.0618], ["N", 0.5, 0.0, 0.0618], ["N", 0.6667, 0.3333, 0.0618], ["N", 0.8333, 0.6667, 0.0618], ["N", 0.8333, 0.1667, 0.0618], ["Ga", 0.0, 0.5, 0.0992], ["Ga", 0.1667, 0.8333, 0.0992], ["Ga", 0.0, 0.0, 0.0992], ["Ga", 0.1667, 0.3333, 0.0992], ["Ga", 0.3333, 0.6667, 0.0992], ["Ga", 0.3333, 0.1667, 0.0992], ["Ga", 0.5, 0.5, 0.0992], ["Ga", 0.6667, 0.8333, 0.0992], ["Ga", 0.5, 0.0, 0.0992], ["Ga", 0.6667, 0.3333, 0.0992], ["Ga", 0.8333, 0.6667, 0.0992], ["Ga", 0.8333, 0.1667, 0.0992], ["N", 0.1667, 0.6667, 0.1114], ["N", 0.3333, 1.0, 0.1114], ["N", 0.1667, 0.1667, 0.1114], ["N", 0.3333, 0.5, 0.1114], ["N", 0.5, 0.8333, 0.1114], ["N", 0.5, 0.3333, 0.1114], ["N", 0.6667, 0.6667, 0.1114], ["N", 0.8333, 1.0, 0.1114], ["N", 0.6667, 0.1667, 0.1114], ["N", 0.8333, 0.5, 0.1114], ["N", 0.0, 0.8333, 0.1114], ["N", 1.0, 0.3333, 0.1114], ["Ga", 0.1667, 0.6667, 0.1488], ["Ga", 0.3333, 1.0, 0.1488], ["Ga", 0.1667, 0.1667, 0.1488], ["Ga", 0.3333, 0.5, 0.1488], ["Ga", 0.5, 0.8333, 0.1488], ["Ga", 0.5, 0.3333, 0.1488], ["Ga", 0.6667, 0.6667, 0.1488], ["Ga", 0.8333, 1.0, 0.1488], ["Ga", 0.6667, 0.1667, 0.1488], ["Ga", 0.8333, 0.5, 0.1488], ["Ga", 0.0, 0.8333, 0.1488], ["Ga", 1.0, 0.3333, 0.1488], ["N", 0.0, 0.5, 0.161], ["N", 0.1667, 0.8333, 0.161], ["N", 0.0, 0.0, 0.161], ["N", 0.1667, 0.3333, 0.161], ["N", 0.3333, 0.6667, 0.161], ["N", 0.3333, 0.1667, 0.161], ["N", 0.5, 0.5, 0.161], ["N", 0.6667, 0.8333, 0.161], ["N", 0.5, 0.0, 0.161], ["N", 0.6667, 0.3333, 0.161], ["N", 0.8333, 0.6667, 0.161], ["N", 0.8333, 0.1667, 0.161], ["Ga", 0.0, 0.5, 0.1984], ["Ga", 0.1667, 0.8333, 0.1984], ["Ga", 0.0, 0.0, 0.1984], ["Ga", 0.1667, 0.3333, 0.1984], ["Ga", 0.3333, 0.6667, 0.1984], ["Ga", 0.3333, 0.1667, 0.1984], ["Ga", 0.5, 0.5, 0.1984], ["Ga", 0.6667, 0.8333, 0.1984], ["Ga", 0.5, 0.0, 0.1984], ["Ga", 0.6667, 0.3333, 0.1984], ["Ga", 0.8333, 0.6667, 0.1984], ["Ga", 0.8333, 0.1667, 0.1984], ["N", 0.1667, 0.6667, 0.2107], ["N", 0.3333, 1.0, 0.2107], ["N", 0.1667, 0.1667, 0.2107], ["N", 0.3333, 0.5, 0.2107], ["N", 0.5, 0.8333, 0.2107], ["N", 0.5, 0.3333, 0.2107], ["N", 0.6667, 0.6667, 0.2107], ["N", 0.8333, 1.0, 0.2107], ["N", 0.6667, 0.1667, 0.2107], ["N", 0.8333, 0.5, 0.2107], ["N", 0.0, 0.8333, 0.2107], ["N", 1.0, 0.3333, 0.2107], ["H", 0.3333, 1.0, 0.2301], ["H", 0.1667, 0.1667, 0.2301], ["H", 0.3333, 0.5, 0.2301], ["H", 0.5, 0.8333, 0.2301], ["H", 0.6667, 0.6667, 0.2301], ["H", 0.6667, 0.1667, 0.2301], ["H", 0.8333, 0.5, 0.2301], ["H", 0.0, 0.8333, 0.2301], ["H", 1.0, 0.3333, 0.2301], ["Ca", 0.4987, 0.8052, 0.9314], ["Ca", 0.6426, 0.5689, 0.7622], ["O", 0.762, 0.5569, 0.9411], ["Ca", 0.5122, 0.7649, 0.7028], ["Ca", 0.6806, 0.0109, 0.596], ["Ca", 0.1896, 0.9725, 0.9067], ["Ca", 0.8443, 0.1075, 0.8477], ["Ca", 0.7669, 0.9122, 0.795], ["O", 0.0118, 0.3898, 0.6326], ["B", 0.6586, 0.4706, 0.9573], ["B", 0.6014, 0.9242, 0.7596], ["O", 0.6673, 0.7937, 0.9021], ["Ca", 0.8819, 0.836, 0.7333], ["B", 0.8376, 0.336, 0.5718], ["Ca", 0.001, 0.7272, 0.947], ["O", 0.776, 0.6013, 0.7297], ["O", 0.7583, 0.5387, 0.8197], ["O", 0.9957, 0.0137, 0.5719], ["O", 0.5184, 0.0174, 0.6218], ["O", 0.3274, 0.7296, 0.9643], ["O", 0.0514, 0.6521, 0.7558], ["Ca", 0.3378, 0.3249, 0.5931], ["Ca", 0.5873, 0.6179, 0.8273], ["Ca", 0.0196, 0.1809, 0.5968], ["B", 0.0486, 0.1084, 0.8213], ["O", 0.1794, 0.3597, 0.5727], ["O", 0.4987, 0.3475, 0.6924], ["O", 0.6137, 0.0063, 0.8526], ["Ca", 0.8163, 0.3142, 0.944], ["O", 0.9458, 0.1362, 0.6931], ["Ca", 0.3031, 0.3728, 0.8099], ["O", 0.5784, 0.3294, 0.6257], ["Ca", 0.5007, 0.6573, 0.5896], ["O", 0.4872, 0.5663, 0.7281], ["Ca", 0.3245, 0.7572, 0.8111], ["O", 0.1166, 0.7776, 0.5716], ["O", 0.9912, 0.5196, 0.9626], ["O", 0.3292, 0.0772, 0.8716], ["Ca", 0.9541, 0.2207, 0.7616], ["O", 0.1847, 0.3638, 0.9632], ["Ca", 0.3857, 0.2982, 0.6514], ["O", 0.8526, 0.0258, 0.6246], ["O", 0.7377, 0.8195, 0.7028], ["O", 0.1961, 0.2197, 0.6259], ["O", 0.1803, 0.1723, 0.9128], ["Ca", 0.8301, 0.4503, 0.7178], ["B", 0.5322, 0.2446, 0.6872], ["O", 0.7226, 0.6004, 0.8613], ["O", 0.6189, 0.9858, 0.6752], ["Ca", 0.0279, 0.5927, 0.6455], ["O", 0.1717, 0.1396, 0.8101], ["B", 0.3245, 0.8661, 0.9567], ["O", 0.4726, 0.5403, 0.7894], ["Ca", 0.4039, 0.9101, 0.6584], ["O", 0.4335, 0.518, 0.6266], ["B", 0.5576, 0.6201, 0.6378], ["O", 0.4872, 0.4049, 0.9018], ["O", 0.5399, 0.8557, 0.7824], ["Ca", 0.3635, 0.3848, 0.9365], ["O", 0.6613, 0.2635, 0.694], ["O", 0.6609, 0.2446, 0.9115], ["Ca", 0.9626, 0.6871, 0.7942], ["O", 0.9926, 0.5706, 0.6881], ["O", 0.3264, 0.1881, 0.9626], ["Ca", 0.7681, 0.7798, 0.9379], ["Ca", 0.0652, 0.3908, 0.7059], ["O", 0.1881, 0.5641, 0.737], ["O", 0.3444, 0.1592, 0.5716], ["O", 0.9654, 0.8051, 0.909], ["Ca", 0.1862, 0.5394, 0.9428], ["O", 0.7124, 0.3801, 0.8564], ["O", 0.8688, 0.171, 0.9628], ["O", 0.6805, 0.8393, 0.5728], ["B", 0.1368, 0.5972, 0.759], ["Ca", 0.4811, 0.5988, 0.8838], ["O", 0.5597, 0.5032, 0.9653], ["Ca", 0.517, 0.1732, 0.5935], ["O", 0.0179, 0.0502, 0.846], ["Ca", 0.3227, 0.8508, 0.5947], ["O", 0.3109, 0.7278, 0.685], ["Ca", 0.5625, 0.1602, 0.8723], ["O", 0.9654, 0.6782, 0.6087], ["B", 0.7348, 0.5019, 0.845], ["B", 0.9868, 0.7093, 0.5832], ["Ca", 0.3986, 0.6393, 0.7592], ["Ca", 0.3278, 0.3528, 0.7144], ["Ca", 0.1604, 0.7231, 0.7123], ["O", 0.5304, 0.4956, 0.5717], ["Ca", 0.047, 0.2262, 0.6528], ["Ca", 0.3021, 0.5707, 0.6561], ["O", 0.5249, 0.8914, 0.7376], ["O", 0.5535, 0.6618, 0.6623], ["Ca", 0.1422, 0.5171, 0.5965], ["O", 0.9602, 0.4605, 0.5696], ["O", 0.5092, 0.9981, 0.5702], ["O", 0.4446, 0.1353, 0.6714], ["O", 0.1993, 0.8564, 0.9677], ["Ca", 0.7212, 0.092, 0.713], ["O", 0.6336, 0.8123, 0.9638], ["O", 0.4705, 0.7544, 0.8436], ["Ca", 0.6565, 0.1893, 0.6507], ["O", 0.2506, 0.6992, 0.6279], ["Ca", 0.8597, 0.8542, 0.5993], ["O", 0.0985, 0.2293, 0.7296], ["O", 0.0579, 0.013, 0.7116], ["O", 0.3882, 0.4431, 0.8469], ["O", 0.3227, 0.8845, 0.9293], ["Ca", 0.0618, 0.1376, 0.9484], ["Ca", 0.1986, 0.9892, 0.8367], ["O", 0.2293, 0.376, 0.6792], ["O", 0.1602, 0.807, 0.8167], ["Ca", 0.7052, 0.5116, 0.5998], ["Ca", 0.8384, 0.8211, 0.8762], ["O", 0.8769, 0.2961, 0.733], ["O", 0.9594, 0.9149, 0.9652], ["O", 0.3278, 0.6758, 0.5721], ["O", 0.8369, 0.2098, 0.5719], ["O", 0.7125, 0.3373, 0.571], ["O", 0.4627, 0.9843, 0.9659], ["O", 0.6528, 0.3458, 0.9656], ["O", 0.9521, 0.1375, 0.8093], ["O", 0.7178, 0.8739, 0.8394], ["Ca", 0.6586, 0.5933, 0.6961], ["B", 0.0334, 0.1204, 0.7109], ["Ca", 0.3078, 0.269, 0.8772], ["Ca", 0.7022, 0.4647, 0.8976], ["O", 0.8642, 0.6804, 0.5702], ["Ca", 0.7634, 0.9137, 0.6641], ["Ca", 0.4734, 0.1473, 0.9395], ["O", 0.1912, 0.5847, 0.7823], ["O", 0.7469, 0.0153, 0.7588], ["B", 0.5932, 0.8759, 0.8459], ["O", 0.6759, 0.6843, 0.6229], ["O", 0.3561, 0.5778, 0.9178], ["O", 0.8252, 0.7728, 0.7773]]}, "definitions": "The barrier for holes is the channel's valence edge less the insulator's, and that for electrons is the insulator's conduction edge less the channel's. By our own rule, the glass's valence edge passes over one filled level for every 20 anions, which in oxides usually puts it 0.2 to 0.7 eV under the highest, and with nitrogen can put it further. Its conduction edge passes over up to as many empty levels that are spread over fewer than ten atoms.", "run_times": ["r²SCAN and HSE06 on the channel's crystal (4 atoms): 11 s on 16 vCPUs (Intel Xeon).", "melt, quench and vibrations of the glass with PET-MAD, 6 runs (126 atoms): 1,220 to 2,320 s each on 4 vCPUs (AMD EPYC, Intel Xeon).", "r²SCAN relaxation of the glass in the DFT code, 6 runs (126 atoms): 156 to 1,029 s each on 16 vCPUs (AMD EPYC, Intel Xeon).", "levels of the glass in the DFT code, once with HSE06 and twice with dielectric-dependent PBE0, 6 runs (126 atoms): 625 to 845 s each on 16 vCPUs (Intel Xeon).", "melt and quench of the insulator on the channel with PET-MAD, 10 runs (303 atoms): 606 to 1,333 s each on 16 vCPUs (AMD EPYC, Intel Xeon).", "r²SCAN relaxation of the stack in the DFT code, 10 runs (393 atoms): 496 to 2,220 s each on 16 vCPUs (Intel Xeon)."]}